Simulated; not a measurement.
{"formula": "Na3Y3TcO8", "space_group": "R-3m", "property": "Bader charges", "method": {"name": "r²SCAN, with Bader's analysis of the density", "program": "our DFT code", "known_error": "In our tests on over 100 crystals, our DFT code's and VASP's mean charges of an element differed by 0.01 e in the median, and by about 0.3 e at most, in perchlorates, where our DFT code's match a calculation with all the electrons."}, "notes": ["Sites are numbered by element in the order of the structure's list, and are given only where an element's atoms differ by 0.05 e or more.", "A Bader charge is not an oxidation state: in a salt it's usually smaller, and in an alloy it also counts how the atoms share the space.", "Our own script averages the atoms' charges, and gives any maximum of the density on a bond between two like atoms of a non-metal or metalloid to those atoms.", "The remaining notes are on the crystal's structure and ground state.", "r²SCAN can choose the wrong magnetic order, or give one to a crystal that really has none."], "caution": "The crystal's structure or ground state is in some doubt; see the notes after the results.", "values": {"mean_charges_e": {"Na": 0.87, "Y": 2.17, "Tc": 2.0, "O": -1.39}, "charges_of_unlike_sites_e": {"O1": -1.49, "O2": -1.36}, "mean_basin_volumes_Å3": {"Na": 8.4, "Y": 12.7, "Tc": 11.3, "O": 16.8}}, "structure": {"cell": {"a": 6.666, "c": 16.382}, "sites": [["Na", "9d", 0.5, 0, 0.5], ["Y", "9e", 0.5, 0, 0], ["Tc", "3a", 0, 0, 0], ["O", "6c", 0, 0, 0.2628], ["O", "18h", 0.1518, 0.8482, 0.0665]], "relaxed_in": "r²SCAN", "starting_structure": "a calculated one from the Alexandria database"}, "ground_state": {"method": "r²SCAN", "program": "our DFT code", "energy_above_hull_meV_per_atom": 59, "magnetic_order": "antiferromagnetic"}, "notes_on_the_results": {"notes": ["The remaining notes are on the crystal's structure and ground state.", "Without a U, the gap in r²SCAN of a compound with moments on an open d shell can be several times too narrow."]}, "run_times": {"this_property": ["Our DFT code, r²SCAN single point with Bader charges (30 atoms, 108 k-points, spin-polarised): 61 s on 16 vCPUs (Intel Xeon)."]}}